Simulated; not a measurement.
{"formula": "ScNiCuSn", "space_group": "F-43m", "property": "Bader charges", "method": {"name": "r²SCAN, with Bader's analysis of the density", "program": "our DFT code", "known_error": "In our tests on over 100 crystals, our DFT code's and VASP's mean charges of an element differed by 0.01 e in the median, and by about 0.3 e at most, in perchlorates, where our DFT code's match a calculation with all the electrons."}, "notes": ["A Bader charge is not an oxidation state: in a salt it's usually smaller, and in an alloy it also counts how the atoms share the space.", "Our own script averages the atoms' charges, and gives any maximum of the density on a bond between two like atoms of a non-metal or metalloid to those atoms.", "Electrons between the atoms, as in an electride, count as an atom's unless the density has a maximum there.", "The values leave out spin–orbit coupling."], "structure": {"cell": {"a": 6.281}, "sites": [["Sc", "4a", 0, 0, 0], ["Ni", "4c", 0.25, 0.25, 0.25], ["Cu", "4d", 0.75, 0.75, 0.75], ["Sn", "4b", 0.5, 0.5, 0.5]], "relaxed_in": "r²SCAN", "starting_structure": "a calculated one from the Open Quantum Materials Database"}, "values": {"mean_charges_e": {"Sc": 1.49, "Ni": -0.77, "Cu": -0.45, "Sn": -0.26}, "mean_basin_volumes_Å3": {"Sc": 10.5, "Ni": 15.9, "Cu": 14.8, "Sn": 20.6}}, "ground_state": {"method": "r²SCAN", "program": "our DFT code", "energy_above_hull_meV_per_atom": 59, "magnetic_order": "none"}, "run_times": {"this_property": ["Our DFT code, r²SCAN single point with Bader charges (4 atoms, 15×15×15 k-mesh): 14 s on 4 vCPUs (AMD EPYC)."]}}